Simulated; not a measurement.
{"formula": "CeS", "space_group": "Fm-3m", "property": "a calculation that gave no result", "of": "relaxed structure and ground state", "method": {"name": "HSE06", "program": "dft", "in_general": "The crystal is relaxed with density functional theory in a plane-wave PAW code, using HSE06, a hybrid functional with a quarter of exact exchange at short range, with spin. DFT starts from a learned potential's guess (PET-MAD or PET-OMat) where that lies near the starting structure, and from the starting structure too where the guess goes far. A few collinear magnetic orders are tried wherever a moment survives, and the relaxation keeps the starting symmetry unless such an order lowers it. All this is at 0 K, for perfectly ordered crystals, without zero-point energy, spin–orbit coupling, a Hubbard U or long-range dispersion forces. Here r²SCAN relaxes each crystal first and searches its magnetic orders. HSE06 then relaxes it again on a coarser k-mesh, and its energy is corrected to the usual mesh by the change that r²SCAN shows between the two. That leaves an error of about 2 meV per atom in an insulator, and up to 20 in a metal. Where both functionals give a crystal no moments and a gap of over 0.15 eV, and r²SCAN shows that the coarser mesh displaces its structure, that is corrected in the same way."}, "notes": ["Its times may leave out other runs that it had begun."], "structure": {"relaxed_in": null, "starting_structure": "a measured one from the Crystallography Open Database", "before_relaxation": {"space_group": "Fm-3m", "cell": {"a": 5.778}, "sites": [["Ce", "4a", 0, 0, 0], ["S", "4b", 0.5, 0.5, 0.5]]}}, "notes_on_the_results": {"notes": ["The electrons did not reach self-consistency."]}, "run_times": {"this_calculation": ["r²SCAN single point, 7 runs: from 2 s (2 atoms, 10×10×10 k-mesh, light settings) to 22 s (8 atoms, 432 k-points, spin-polarised, light settings) on 4 vCPUs, summing to 63 s.", "r²SCAN single point (8 atoms, 1,024 k-points, spin-polarised): 57 s on 16 vCPUs (Intel Xeon).", "r²SCAN relaxation, 2 runs (2 atoms, spin-polarised): 22 s (2,000 k-points, 6 steps) and 28 s (16×16×16 k-mesh, 4 steps) on 4 vCPUs (AMD EPYC).", "r²SCAN relaxation (4 atoms, 2,048 k-points, spin-polarised, 4 steps): 56 s on 16 vCPUs (AMD EPYC).", "r²SCAN+U single point, 14 runs: from 3 s (2 atoms, 6×6×6 k-mesh, spin-polarised) to 34 s (4 atoms, 2,048 k-points, spin-polarised) on 4 vCPUs, summing to 2.6 min.", "r²SCAN+U single point (8 atoms, 1,024 k-points, spin-polarised): 53 s on 16 vCPUs (Intel Xeon).", "r²SCAN+U search for the lowest filling of the orbitals, 2 runs (spin-polarised, light settings): 8 s (8 atoms, 16 k-points) and 11 s (2 atoms, 4×4×4 k-mesh) on 4 vCPUs.", "HSE06 single point, 3 runs (spin-polarised): from 1.8 min (2 atoms, 1,024 k-points) to 7.1 min (8 atoms, 256 k-points) on 16 vCPUs, summing to 15 min.", "PBEsol+U single point, 4 runs (spin-polarised): from 2 s (2 atoms, 4×4×4 k-mesh) to 18 s (8 atoms, 16 k-points) on 4 vCPUs, summing to 28 s.", "PBEsol+U search for the lowest filling of the orbitals, 2 runs (spin-polarised, light settings): 3 s (2 atoms, 4×4×4 k-mesh) and 16 s (8 atoms, 16 k-points) on 4 vCPUs (AMD EPYC).", "HSE06 single point, with its SCF unconverged, 2 runs (8 atoms, 256 k-points, spin-polarised): 6.1 to 13 min each on 16 vCPUs (AMD EPYC).", "HSE06 relaxation, with its SCF unconverged, 2 runs (2 atoms, 1,024 k-points, spin-polarised): 42 to 50 s each on 16 vCPUs.", "Together these used 11 vCPU-hours."]}}